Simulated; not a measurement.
{"material": "amorphous Hf₅₉Si₄₁ oxide", "family": "amorphous high-κ oxides", "design": {"base": "Hf", "second": "Si", "second_percent": 41, "third": null, "third_percent": 0, "fourth": null, "fourth_percent": 0, "nitrogen": 0}, "nominal_atomic_percent": {"Hf": 19.67, "O": 66.67, "Si": 13.67}, "method": "One cell of this glass, which learned potentials quenched from the melt and DFT then relaxed. One cell's values scatter about the glass's. Springs kept the hot anions from pairing. So fast a quench leaves more disorder than a real glass has, and the composition may really crystallise or unmix. VASP then calculated the cells in r²SCAN+rVV10 at one k-point, without spin. A cell counts as relaxed if no force is over 0.15 eV/Å. A learned potential proposes how the ions follow a strain or a field, and directions in which it slides are pinned. That can leave one cell's modulus a fifth too high. The moduli are Voigt's averages, an upper bound. Neighbours are counted within 1.32 times the cation's usual distance to its three nearest anions, and their means are over the cations. The mean bond length averages each kind of bond's median. The formation energy is from the elements' crystals and molecules, whose runs had their own cutoff and k-meshes, with no correction. The electrons' responses are plain r²SCAN's. The spectrum is of independent electrons on a finer mesh, with the empty bands raised by HSE06's shift. Tauc's line is fitted where α is 30,000 to 200,000 per cm, and no gap is given where it ends well below the cells' lowest transitions. The index is at 633 nm, from ε∞ in a finite field, with that spectrum's dispersion.", "check_against_measurements": {"summary": "Against measurements on dense films and bulk glasses of oxides and oxynitrides, this method's mean error, and its root-mean-square error in a change, were: density 1% low and 5% (45 cases); Young's modulus 18% low and 21% (29 cases); index 1% high and 3% (34 cases); dielectric constant κ 3% low and 37% (76 cases); Tauc gap 13% low and 23% (31 cases, and 1 with no value). Over amorphous materials of all sorts, they were 1% high and 2% for 50 bond lengths, and 1% high and 13% for 53 coordination numbers. No formation energy or thermal conductivity was compared.", "properties": {"density": {"bar": "met", "least_change_taken_as_resolved": "12%"}, "Young's modulus": {"bar": "missed, with an error in a change of 21% (23% among films), against a bar of 11% and 64% for predicting no change", "least_change_taken_as_resolved": "26%"}, "refractive index": {"bar": "missed, with an error in a change of 4.1% among films, against a bar of 3.5% and 19% for predicting no change", "least_change_taken_as_resolved": "7%"}, "dielectric constant κ": {"bar": "missed, with an error in a change of 37% (45% among films), against a bar of 15% and 90% for predicting no change", "least_change_taken_as_resolved": "57%"}, "Tauc gap": {"bar": "missed, with an error in a change of 23%, against a bar of 9% and 39% for predicting no change", "least_change_taken_as_resolved": "26%"}, "mean bond length": {"bar": "missed, with an error in a change of 2.7% among films, against a bar of 2% and 22% for predicting no change", "least_change_taken_as_resolved": "4%"}, "mean coordination number": {"bar": "missed, with an error in a change of 13% (15% among films), against a bar of 10% and 69% for predicting no change", "least_change_taken_as_resolved": "17%"}}}, "atoms_in_the_cell": {"Hf": 20, "O": 68, "Si": 14}, "density_g_per_cm3": 6.087, "youngs_modulus_gpa": 97.922, "mean_coordination": 5.206, "mean_bond_length_angstrom": 1.936, "formation_energy_ev_per_atom": -3.356, "static_dielectric_constant": 10.583, "refractive_index": 1.808, "tauc_gap_ev": 5.743, "bulk_modulus_gpa": 84.308, "shear_modulus_gpa": 37.477, "electronic_dielectric_constant": 3.197, "hse06_gap_between_levels_at_gamma_ev": 5.607, "failures": [], "structure_from_the_learned_potential": {"cubic_cell_side_angstrom": 11.147, "positions_angstrom": {"Hf": [[1.4, 5.617, 10.675], [10.129, 3.031, 10.652], [3.2, 5.553, 7.772], [2.005, 2.316, 5.733], [4.29, 5.105, 0.721], [8.132, 4.054, 8.494], [10.808, 8.171, 10.72], [8.838, 7.908, 2.16], [0.101, 10.937, 9.122], [1.676, 3.734, 2.201], [3.941, 1.5, 2.527], [5.933, 7.017, 3.177], [5.851, 9.986, 6.768], [7.636, 5.992, 11.056], [9.977, 11.117, 0.822], [2.619, 8.88, 9.21], [6.024, 6.881, 8.346], [7.072, 1.707, 5.377], [8.272, 10.24, 3.924], [0.445, 8.541, 3.493]], "O": [[3.603, 3.309, 1.456], [9.695, 10.064, 10.328], [0.998, 2.869, 7.389], [4.116, 1.981, 8.462], [6.376, 0.377, 9.881], [6.249, 7.601, 10.195], [9.71, 8.673, 3.968], [8.779, 9.952, 1.934], [3.889, 10.946, 3.635], [7.706, 5.942, 8.97], [5.187, 4.912, 7.895], [4.031, 7.316, 8.518], [6.237, 9.615, 0.679], [7.197, 3.23, 1.86], [10.927, 1.238, 10.502], [3.389, 3.739, 6.814], [2.205, 0.93, 1.565], [7.564, 6.34, 1.978], [4.479, 8.89, 5.871], [8.513, 2.01, 9.281], [1.767, 7.569, 10.574], [6.628, 10.85, 5.048], [2.264, 8.908, 4.669], [4.407, 8.235, 3.387], [9.292, 5.612, 4.432], [10.69, 6.225, 10.396], [10.516, 0.503, 7.516], [5.12, 0.824, 1.084], [7.702, 0.752, 0.816], [3.032, 6.605, 6.077], [5.979, 4.932, 10.989], [3.307, 5.151, 10.079], [9.604, 2.101, 1.379], [6.383, 2.885, 8.577], [6.969, 0.608, 7.386], [2.276, 9.396, 2.294], [10.193, 3.952, 8.656], [4.014, 9.138, 10.639], [0.461, 8.981, 9.018], [0.601, 3.779, 0.405], [8.052, 4.764, 6.659], [0.504, 6.809, 4.377], [1.285, 5.259, 8.468], [4.974, 7.159, 1.151], [2.199, 8.788, 7.264], [4.438, 10.478, 8.093], [0.105, 10.701, 2.504], [0.247, 1.55, 5.22], [5.613, 2.655, 6.228], [0.392, 4.344, 3.611], [10.92, 7.909, 1.724], [0.817, 10.164, 0.208], [8.054, 1.175, 3.393], [2.561, 2.643, 3.775], [7.332, 3.818, 4.356], [2.891, 0.778, 6.505], [7.215, 8.541, 3.37], [8.567, 4.255, 10.687], [9.464, 10.884, 5.309], [11.09, 4.951, 6.212], [6.764, 8.403, 7.397], [2.195, 11.101, 8.995], [2.239, 5.508, 1.469], [5.512, 2.318, 3.604], [8.88, 2.133, 6.115], [6.71, 6.265, 4.887], [8.815, 7.721, 0.172], [5.346, 4.964, 2.765]], "Si": [[5.276, 8.406, 0.108], [1.479, 10.669, 1.6], [10.91, 5.408, 4.653], [7.082, 1.373, 8.824], [3.405, 9.44, 3.541], [7.873, 5.191, 5.134], [0.285, 4.254, 7.633], [8.081, 1.895, 1.936], [6.246, 3.673, 3.119], [3.018, 8.226, 6.041], [10.106, 1.028, 6.041], [3.398, 0.579, 8.038], [6.274, 0.056, 0.318], [4.882, 3.204, 7.564]]}}, "structure_relaxed_by_dft": {"cubic_cell_side_angstrom": 11.128, "positions_angstrom": {"Hf": [[1.408, 5.582, 10.648], [10.118, 3.016, 10.613], [3.231, 5.492, 7.774], [2.007, 2.308, 5.715], [4.293, 5.076, 0.713], [8.154, 3.987, 8.4], [10.792, 8.136, 10.72], [8.838, 7.89, 2.189], [0.123, 10.888, 9.133], [1.667, 3.721, 2.184], [3.932, 1.508, 2.53], [5.913, 7.011, 3.14], [5.862, 9.926, 6.725], [7.659, 5.944, 11.018], [9.923, 11.108, 0.814], [2.631, 8.821, 9.177], [6.075, 6.826, 8.292], [7.201, 1.64, 5.43], [8.216, 10.249, 3.905], [0.458, 8.585, 3.501]], "O": [[3.601, 3.295, 1.456], [9.679, 10.024, 10.315], [1.012, 2.911, 7.357], [4.123, 1.945, 8.446], [6.359, 0.335, 9.861], [6.269, 7.55, 10.15], [9.724, 8.829, 4.037], [8.751, 9.933, 1.935], [3.822, 10.966, 3.672], [7.727, 5.876, 8.953], [5.218, 4.846, 7.856], [4.064, 7.251, 8.485], [6.246, 9.559, 0.676], [7.168, 3.265, 1.86], [10.911, 1.217, 10.487], [3.418, 3.677, 6.767], [2.166, 0.981, 1.555], [7.539, 6.338, 1.968], [4.511, 8.774, 5.85], [8.539, 1.947, 9.287], [1.768, 7.536, 10.57], [6.541, 10.812, 5.004], [2.287, 8.858, 4.654], [4.427, 8.288, 3.305], [9.243, 5.657, 4.385], [10.655, 6.178, 10.418], [10.533, 0.484, 7.511], [5.081, 0.767, 1.089], [7.664, 0.75, 0.816], [3.012, 6.525, 6.062], [5.98, 4.914, 10.957], [3.307, 5.103, 10.034], [9.57, 2.108, 1.355], [6.41, 2.821, 8.548], [7.025, 0.537, 7.38], [2.246, 9.419, 2.296], [10.197, 3.953, 8.642], [4.034, 9.101, 10.587], [0.474, 8.934, 9.013], [0.622, 3.755, 0.385], [8.003, 4.899, 6.655], [0.468, 6.841, 4.358], [1.283, 5.294, 8.435], [4.959, 7.123, 1.123], [2.216, 8.739, 7.235], [4.442, 10.425, 8.04], [0.082, 10.722, 2.497], [0.181, 1.61, 5.235], [5.665, 2.552, 6.207], [0.361, 4.369, 3.574], [10.901, 7.912, 1.752], [0.803, 10.14, 0.207], [8.001, 1.205, 3.362], [2.534, 2.633, 3.764], [7.323, 3.814, 4.374], [2.843, 0.75, 6.502], [7.227, 8.52, 3.381], [8.533, 4.185, 10.644], [9.078, 0.115, 5.4], [11.028, 4.976, 6.185], [6.812, 8.37, 7.373], [2.212, 11.042, 8.997], [2.249, 5.49, 1.451], [5.471, 2.325, 3.585], [8.884, 2.376, 6.393], [6.645, 6.271, 4.857], [8.808, 7.7, 0.207], [5.323, 4.968, 2.767]], "Si": [[5.292, 8.356, 0.076], [1.458, 10.69, 1.587], [10.863, 5.432, 4.624], [7.11, 1.314, 8.818], [3.395, 9.448, 3.526], [7.833, 5.223, 5.111], [0.282, 4.293, 7.601], [8.04, 1.924, 1.908], [6.222, 3.674, 3.142], [3.033, 8.147, 6.017], [10.046, 1.196, 6.152], [3.399, 0.546, 8.022], [6.248, 0.023, 0.319], [4.914, 3.141, 7.523]]}}, "run_times": ["melt and quench on the learned potential PET-MAD-S 1.6 (with VASP's single points, to correct its pressure), 5 runs (99 to 102 atoms): 5,980 to 8,177 s each on 4 vCPUs (AMD EPYC).", "r²SCAN+rVV10 relaxation in VASP, 6 runs (99 to 102 atoms): 258 to 719 s each on 16 vCPUs (AMD EPYC, Intel Xeon).", "r²SCAN response to a field in VASP, 4 runs (102 atoms): 1,196 to 2,881 s each on 16 vCPUs (AMD EPYC, Intel Xeon).", "r²SCAN+rVV10 force constants in VASP, 4 runs (102 atoms): 516 to 762 s each on 16 vCPUs (AMD EPYC, Intel Xeon).", "r²SCAN+rVV10 elastic constants in VASP, 6 runs (99 to 102 atoms): 845 to 1,359 s each on 16 vCPUs (AMD EPYC, Intel Xeon).", "HSE06 levels in VASP, 4 runs (102 atoms): 194 to 267 s each on 16 vCPUs (AMD EPYC, Intel Xeon).", "r²SCAN optical spectrum in VASP, 4 runs (102 atoms): 442 to 910 s each on 16 vCPUs (AMD EPYC, Intel Xeon).", "melt and quench on the learned potential PET-MAD-S 1.6 (102 atoms): 8,624 s on 4 vCPUs (AMD EPYC)."]}